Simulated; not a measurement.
{"material": "amorphous SiO₂/largely crystalline HfO₂ with an oxide layer of 50% W and 50% Zr, at 10.9×10¹⁴ cations/cm²", "family": "thinner and thicker dipole layers between amorphous silica and largely crystalline hafnia", "design": {"dopant": "Zr", "codopant": "W", "share": 50, "cations": 12}, "added_cations_1e14_per_cm2": {"W": 5.44, "Zr": 5.44}, "method": "Learned potentials made this structure. NEP89 quenched the two films, and PET-MAD relaxed them, and then, with every mass set to 25 u, melted the middle of the stack at 5000 K, held it at 3200 K for 4.5 ps, cooled it to 1400 K in 9 ps and then to 100 K, and relaxed it. r²SCAN at 500 eV (PAW, Γ point, dipole correction) then relaxed it for up to 12 steps, towards 0.12 eV/Å. Atoms tagged 0 stayed where the potentials put them, and those tagged 2 moved as one body. The undoped stacks' and crystalline oxides' values were calculated beforehand in the DFT code, with the same PAW files. A threshold shift is the vacuum step of a blank, which is the same stack with a layer of HfO₂, less this stack's. The blank's layer has as many cations as this one. What HSE06 adds to the blank is taken from a blank with eight. No cell was tested for whether bonds still join the silica to the hafnia.", "check_against_measurements": "At this dose the method failed its check. With La, Al and Y, mean shifts from the blank were 0.37 V off, where predicting no shift gives 0.29, though the three came out in the measured order. From the stack with no layer, which wasn't the check's zero, they were 0.20 V off. The measured values were interpolated or scaled from other doses, and the other elements and quantities are unchecked at this one. No measured shift was compared for W. No measured shift was compared for Zr.", "limits": "There is no silicon channel, gate metal or fixed charge, and the layer was put at the interface by hand. The potentials have no explicit long-range electrostatics. PET-MAD's energies favour large dipoles more than r²SCAN's do, so it probably exaggerates differences between layers. The slab's free faces can set its gap. The melt's height is fixed by an assumed volume for each oxide, which the added thickness mostly repeats.", "note": "This is one small glass. Its step scatters from glass to glass by 0.6 to 1.2 V, depending on the layer, so only the mean of many is a prediction. A state's shares are as the DFT code divides it among the atoms, and another division would give other shares.", "zero_of_the_shifts": "The blank only adds HfO₂ to HfO₂, which should shift nothing, yet its vacuum step lies 0.41 ± 0.05 V from that of the stack with no layer, for an unknown cause. So the zero of these shifts is unsure by about that much, and those from the blank were mostly more negative than the measured ones. This layer's mean shift is negative from the blank and positive from the stack with no layer, so the calculation doesn't show which way it moves a threshold.", "threshold_shift_of_all_cells_V": {"mean": -0.16, "standard_error": 0.068, "cells": 128, "mean_from_the_stack_with_no_layer": 0.25}, "r2SCAN": {"vacuum_step_hafnia_less_silica_eV": -3.212, "slab_gap_eV": 2.45, "highest_filled_state_shares": {"Si": 0.02, "O": 0.96, "Hf": 0.0, "W": 0.0, "Zr": 0.01}, "lowest_empty_state_shares": {"Si": 0.0, "O": 0.39, "Hf": 0.02, "W": 0.57, "Zr": 0.01}, "threshold_shift_V": 0.651, "largest_force_left_eV_per_angstrom": 0.083, "dopants": {"W": {"effective_coordination_number": 4.68, "oxygen_bond_angstrom": 1.846, "share_of_its_oxygens_on_Si": 0.12, "share_of_its_oxygens_on_Hf": 0.35}, "Zr": {"effective_coordination_number": 5.35, "oxygen_bond_angstrom": 2.069, "share_of_its_oxygens_on_Si": 0.16, "share_of_its_oxygens_on_Hf": 0.45}}, "Si_O_Si_bridges": 44, "oxygens_on_one_Si": 8, "O_O_bonds": 0}, "structure_from_the_learned_potentials": {"cell_angstrom": [10.5, 10.5, 32.0], "elements": "Si O O O O O Si Si Si O O Si O O O O Si O Si O O Si Si O O O Si O O Si O O Si Si O Si O Si O O Si Si Si O O O O O Si O O O O O O O O O Si O O O Si O Si O Si O O O Si O Hf Hf Hf O O O O O O O O O O O O Hf Hf Hf O O Hf Hf Hf O Hf Hf O Hf Hf O O O O O Hf O O O Hf Hf O Hf O O O Hf O Hf O O O O O O O O Hf O O O O O O Hf Hf Hf O Hf O O O O O O W O Zr W O Zr O O Zr O W O O O O O W O O O Zr W O O O O O O O O O O Zr O Zr O W O O O", "tags": "111000101110100101011000000101000111100011001001010100101011011010010101222211222112211111121122212121211122111121112212211112222212212122211122111111111111111111111111111111111111111111", "positions_angstrom": [[9.317, 5.77, 11.502], [9.148, 5.136, 10.014], [3.947, 10.217, 9.809], [1.648, 9.165, 5.805], [3.771, 7.743, 5.427], [7.476, 1.032, 6.068], [1.292, 3.682, 13.758], [8.667, 5.42, 8.481], [8.931, 4.068, 14.101], [0.642, 0.554, 13.01], [5.9, 3.914, 11.129], [5.131, 8.196, 6.214], [9.628, 9.257, 11.969], [7.151, 5.95, 8.361], [3.136, 3.356, 7.37], [1.462, 5.127, 14.381], [9.757, 3.975, 6.458], [8.735, 4.728, 12.644], [4.71, 3.02, 7.342], [3.627, 2.578, 10.978], [2.018, 4.221, 9.622], [0.182, 9.459, 6.421], [2.316, 7.725, 6.123], [6.136, 0.165, 8.09], [9.752, 8.157, 6.083], [8.655, 4.036, 7.647], [6.038, 0.501, 6.53], [1.811, 9.398, 11.31], [9.465, 2.635, 5.653], [2.667, 3.89, 11.093], [4.958, 1.707, 6.404], [1.26, 6.576, 5.704], [10.224, 6.617, 6.268], [3.321, 9.102, 10.846], [2.148, 2.616, 14.57], [5.173, 2.598, 10.476], [6.32, 4.185, 19.127], [5.891, 5.716, 7.372], [1.317, 1.88, 8.672], [0.708, 3.971, 7.176], [5.584, 10.394, 9.616], [5.232, 5.189, 11.934], [0.189, 0.71, 8.83], [9.818, 6.382, 7.84], [6.993, 8.769, 12.722], [0.458, 9.828, 7.996], [9.933, 0.17, 5.705], [5.939, 1.17, 10.61], [9.016, 1.282, 6.421], [1.488, 3.617, 12.15], [6.062, 6.858, 6.198], [10.482, 0.522, 10.388], [9.345, 1.273, 8.042], [4.539, 5.926, 8.264], [3.431, 7.671, 10.054], [2.402, 7.455, 7.733], [8.368, 7.075, 11.466], [9.585, 5.311, 5.53], [0.416, 10.176, 11.699], [3.628, 5.089, 11.651], [4.741, 8.423, 7.784], [2.57, 0.018, 15.217], [8.537, 8.243, 12.591], [5.104, 2.772, 8.886], [5.856, 8.298, 11.66], [5.697, 9.625, 5.707], [1.774, 3.389, 8.241], [0.245, 6.26, 12.082], [5.662, 4.224, 6.772], [9.301, 5.174, 15.271], [3.788, 7.325, 8.54], [6.233, 9.026, 10.23], [4.36, 4.491, 26.133], [7.86, 9.744, 26.152], [6.11, 1.827, 25.037], [7.86, 0.712, 24.759], [2.597, 7.356, 22.94], [7.923, 10.026, 20.765], [6.112, 8.449, 26.521], [4.361, 3.238, 24.549], [7.864, 8.493, 24.566], [6.073, 7.342, 22.77], [0.717, 1.836, 16.981], [6.108, 5.638, 26.566], [6.107, 0.392, 26.573], [4.296, 2.32, 20.812], [6.082, 2.163, 22.852], [2.57, 6.155, 21.329], [4.313, 8.788, 22.488], [5.952, 6.338, 20.881], [7.684, 2.151, 20.798], [4.36, 0.711, 24.751], [5.313, 6.209, 17.234], [0.897, 3.579, 22.454], [4.36, 9.745, 26.148], [0.86, 0.712, 24.752], [0.86, 4.492, 26.139], [7.916, 3.532, 22.392], [4.362, 8.49, 24.565], [4.181, 3.677, 19.075], [7.858, 4.491, 26.137], [4.239, 7.436, 20.953], [2.61, 0.395, 26.569], [6.262, 4.7, 22.219], [2.113, 3.52, 18.749], [2.651, 4.669, 22.754], [2.612, 7.081, 25.046], [9.606, 3.199, 26.512], [9.568, 2.092, 22.783], [8.943, 4.068, 17.763], [4.434, 3.541, 22.452], [0.782, 8.767, 22.472], [9.613, 8.451, 26.522], [7.875, 8.66, 22.44], [7.282, 5.788, 16.83], [1.89, 8.029, 14.474], [7.861, 5.966, 24.753], [9.609, 1.83, 25.041], [2.53, 9.86, 22.78], [9.612, 7.082, 25.047], [2.612, 5.64, 26.566], [2.664, 2.122, 22.893], [9.7, 1.993, 19.281], [9.606, 7.346, 22.832], [8.47, 4.478, 20.524], [2.611, 3.199, 26.504], [0.855, 3.239, 24.555], [9.611, 0.394, 26.573], [2.61, 1.828, 25.035], [7.86, 3.239, 24.552], [4.23, 4.91, 20.828], [9.61, 5.639, 26.567], [0.862, 5.964, 24.753], [9.632, 4.68, 22.677], [0.86, 8.49, 24.565], [9.595, 0.818, 21.188], [0.86, 9.746, 26.148], [6.111, 7.082, 25.045], [6.109, 3.197, 26.506], [2.537, 0.805, 21.306], [7.589, 3.259, 14.48], [10.235, 3.084, 14.065], [4.361, 5.964, 24.748], [2.61, 8.452, 26.519], [4.382, 8.902, 12.081], [7.098, 9.975, 17.091], [1.024, 2.096, 18.69], [8.487, 7.864, 17.222], [9.745, 6.096, 21.032], [5.718, 3.474, 14.686], [0.779, 10.225, 21.014], [1.027, 1.042, 14.877], [5.656, 4.968, 13.514], [4.479, 7.487, 16.109], [6.028, 0.739, 21.119], [10.124, 10.033, 15.904], [10.228, 8.831, 17.162], [5.035, 4.372, 16.112], [6.016, 10.488, 19.2], [0.929, 7.432, 20.934], [0.968, 2.233, 20.941], [2.138, 0.802, 19.121], [9.04, 5.974, 17.063], [4.391, 10.089, 16.927], [6.159, 7.294, 18.905], [10.496, 7.043, 16.325], [2.944, 8.756, 15.963], [7.945, 3.253, 19.03], [9.126, 7.703, 13.978], [4.674, 2.554, 13.717], [9.513, 9.883, 22.716], [7.869, 7.294, 20.868], [3.915, 5.504, 18.365], [7.272, 1.95, 18.087], [6.148, 9.861, 22.615], [9.558, 9.536, 18.693], [5.72, 6.672, 11.528], [9.631, 6.214, 18.783], [0.46, 6.798, 14.046], [0.965, 4.935, 20.888], [7.412, 8.998, 18.814], [1.511, 8.758, 17.489], [5.693, 0.711, 17.26], [4.233, 10.241, 21.043], [5.92, 1.747, 15.805], [4.68, 2.059, 18.105]]}, "structure_after_r2SCAN": {"cell_angstrom": [10.5, 10.5, 32.0], "elements": "Si O O O O O Si Si Si O O Si O O O O Si O Si O O Si Si O O O Si O O Si O O Si Si O Si O Si O O Si Si Si O O O O O Si O O O O O O O O O Si O O O Si O Si O Si O O O Si O Hf Hf Hf O O O O O O O O O O O O Hf Hf Hf O O Hf Hf Hf O Hf Hf O Hf Hf O O O O O Hf O O O Hf Hf O Hf O O O Hf O Hf O O O O O O O O Hf O O O O O O Hf Hf Hf O Hf O O O O O O W O Zr W O Zr O O Zr O W O O O O O W O O O Zr W O O O O O O O O O O Zr O Zr O W O O O", "tags": "111000101110100101011000000101000111100011001001010100101011011010010101222211222112211111121122212121211122111121112212211112222212212122211122111111111111111111111111111111111111111111", "positions_angstrom": [[9.342, 5.68, 11.463], [9.17, 5.075, 9.984], [3.968, 10.203, 9.813], [1.648, 9.165, 5.805], [3.771, 7.743, 5.427], [7.476, 1.032, 6.068], [1.347, 3.566, 13.722], [8.667, 5.42, 8.481], [8.987, 3.902, 14.009], [0.612, 0.445, 12.974], [5.913, 3.911, 11.103], [5.131, 8.196, 6.214], [9.644, 9.127, 11.909], [7.151, 5.95, 8.361], [3.136, 3.356, 7.37], [1.484, 5.006, 14.366], [9.757, 3.975, 6.458], [8.817, 4.578, 12.57], [4.71, 3.02, 7.342], [3.648, 2.557, 10.962], [2.031, 4.224, 9.621], [0.182, 9.459, 6.421], [2.316, 7.725, 6.123], [6.136, 0.165, 8.09], [9.752, 8.157, 6.083], [8.655, 4.036, 7.647], [6.038, 0.501, 6.53], [1.822, 9.352, 11.281], [9.465, 2.635, 5.653], [2.685, 3.86, 11.072], [4.958, 1.707, 6.404], [1.26, 6.576, 5.704], [10.224, 6.617, 6.268], [3.342, 9.086, 10.839], [2.224, 2.491, 14.5], [5.195, 2.581, 10.46], [6.328, 3.979, 18.976], [5.891, 5.716, 7.372], [1.317, 1.88, 8.672], [0.708, 3.971, 7.176], [5.603, 10.382, 9.61], [5.239, 5.166, 11.92], [0.189, 0.71, 8.83], [9.818, 6.382, 7.84], [7.021, 8.711, 12.729], [0.458, 9.828, 7.996], [9.933, 0.17, 5.705], [5.962, 1.157, 10.604], [9.016, 1.282, 6.421], [1.503, 3.54, 12.116], [6.062, 6.858, 6.198], [10.467, 0.483, 10.384], [9.345, 1.273, 8.042], [4.539, 5.926, 8.264], [3.456, 7.653, 10.065], [2.402, 7.455, 7.733], [8.351, 6.95, 11.503], [9.585, 5.311, 5.53], [0.406, 10.084, 11.647], [3.63, 5.052, 11.685], [4.741, 8.423, 7.784], [2.619, -0.106, 15.135], [8.549, 8.15, 12.585], [5.104, 2.772, 8.886], [5.865, 8.287, 11.666], [5.697, 9.625, 5.707], [1.774, 3.389, 8.241], [0.273, 6.178, 12.026], [5.662, 4.224, 6.772], [9.338, 5.035, 15.158], [3.788, 7.325, 8.54], [6.252, 9.015, 10.242], [4.316, 4.27, 25.925], [7.816, 9.522, 25.944], [6.066, 1.605, 24.829], [7.816, 0.49, 24.551], [2.564, 7.13, 22.731], [7.889, 9.799, 20.589], [6.068, 8.228, 26.313], [4.317, 3.017, 24.34], [7.82, 8.272, 24.358], [6.026, 7.114, 22.562], [0.698, 1.736, 16.844], [6.064, 5.417, 26.358], [6.063, 0.171, 26.365], [4.281, 2.098, 20.6], [6.039, 1.938, 22.662], [2.532, 5.924, 21.113], [4.279, 8.554, 22.272], [5.905, 6.107, 20.635], [7.642, 1.923, 20.604], [4.316, 0.489, 24.543], [5.308, 6.009, 17.018], [0.849, 3.374, 22.257], [4.315, 9.524, 25.94], [0.816, 0.491, 24.544], [0.816, 4.271, 25.931], [7.877, 3.312, 22.194], [4.318, 8.269, 24.357], [4.187, 3.472, 18.856], [7.814, 4.269, 25.929], [4.202, 7.211, 20.736], [2.566, 0.174, 26.361], [6.232, 4.471, 22.006], [2.112, 3.365, 18.623], [2.614, 4.447, 22.548], [2.568, 6.86, 24.838], [9.562, 2.978, 26.304], [9.53, 1.87, 22.583], [8.938, 3.888, 17.584], [4.404, 3.317, 22.241], [0.748, 8.551, 22.265], [9.569, 8.23, 26.314], [7.827, 8.431, 22.238], [7.301, 5.632, 16.675], [1.912, 7.917, 14.341], [7.816, 5.745, 24.545], [9.565, 1.608, 24.833], [2.496, 9.637, 22.578], [9.567, 6.861, 24.839], [2.568, 5.418, 26.358], [2.641, 1.896, 22.694], [9.68, 1.831, 19.122], [9.565, 7.134, 22.64], [8.468, 4.243, 20.349], [2.567, 2.978, 26.296], [0.811, 3.018, 24.347], [9.567, 0.173, 26.365], [2.566, 1.607, 24.827], [7.815, 3.018, 24.344], [4.195, 4.682, 20.636], [9.566, 5.418, 26.359], [0.818, 5.742, 24.544], [9.586, 4.466, 22.508], [0.816, 8.268, 24.357], [9.538, 0.579, 20.999], [0.816, 9.525, 25.94], [6.067, 6.86, 24.837], [6.065, 2.976, 26.298], [2.51, 0.583, 21.109], [7.635, 3.105, 14.37], [10.298, 2.938, 14.028], [4.317, 5.743, 24.54], [2.566, 8.23, 26.311], [4.398, 8.904, 12.086], [7.162, 9.807, 16.929], [1.013, 1.948, 18.553], [8.53, 7.7, 17.057], [9.704, 5.886, 20.845], [5.761, 3.307, 14.54], [0.742, 10.02, 20.828], [1.077, 0.92, 14.798], [5.696, 4.877, 13.494], [4.484, 7.283, 15.904], [5.98, 0.514, 20.906], [10.18, 9.884, 15.813], [10.288, 8.667, 17.052], [5.068, 4.125, 16.02], [6.009, 10.265, 19.014], [0.892, 7.218, 20.744], [0.954, 2.028, 20.754], [2.111, 0.624, 18.929], [9.053, 5.813, 16.922], [4.461, 9.854, 16.766], [6.159, 7.086, 18.708], [10.569, 6.861, 16.266], [2.982, 8.611, 15.823], [7.955, 3.05, 18.847], [9.163, 7.61, 13.965], [4.739, 2.412, 13.531], [9.474, 9.665, 22.526], [7.828, 7.071, 20.677], [3.95, 5.326, 18.207], [7.274, 1.759, 17.889], [6.102, 9.635, 22.408], [9.569, 9.35, 18.575], [5.705, 6.661, 11.56], [9.615, 6.019, 18.66], [0.488, 6.677, 13.971], [0.911, 4.72, 20.708], [7.418, 8.79, 18.627], [1.566, 8.593, 17.385], [5.732, 0.523, 17.058], [4.19, 10.01, 20.837], [5.955, 1.524, 15.591], [4.7, 1.844, 17.907]]}, "run_times": ["melt and quench of 2 cells with the learned potential PET-MAD, 64 runs (186 atoms): 4,592 to 6,851 s each on 4 vCPUs (AMD EPYC).", "r²SCAN relaxation, 128 runs (186 atoms): 148 to 1,033 s each on 16 vCPUs (AMD EPYC, Intel Xeon).", "HSE06 single point, 4 runs (186 atoms): 611 to 1,264 s each on 16 vCPUs (AMD EPYC, Intel Xeon)."]}